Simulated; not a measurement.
{"formula": "ThTc2", "space_group": "P6_3/mmc", "property": "plasma frequency and Fermi velocity", "method": {"name": "r²SCAN", "program": "The DFT code and BoltzTraP2 26.3.1", "known_error": "In our tests on 28 metals, its plasma frequencies missed the measured ones by 13% in the median and were mostly too high, most of all in the magnets Fe and FeSn, at 1.7 and 2.6 times the measured."}, "notes": ["BoltzTraP2 interpolated the bands from 3276 irreducible k-points. The sums over the Fermi surface are at 300 K, without spin–orbit coupling. The plasma frequency is Drude's, unscreened. All electrons are taken to have one mean free path λ, which isn't calculated. Correlations that make electrons heavier are left out."], "caution": "The crystal's structure or ground state is in some doubt; see the notes after the results.", "structure": {"cell": {"a": 5.229, "c": 9.789}, "sites": [["Th", "4f", "1/3", "2/3", 0.0648], ["Tc", "2a", 0, 0, 0], ["Tc", "6h", 0.8306, 0.6612, 0.25]], "relaxed_in": "r²SCAN", "starting_structure": "a calculated one from the Materials Project"}, "values": {"plasma_frequency_eV": 3.72, "rms_fermi_velocity_1e5_m_per_s": 3.76, "resistivity_times_mean_free_path_1e-16_ohm_m2": 14.0, "lowest_plasma_frequency_eV": 2.46, "highest_plasma_frequency_eV": 4.22, "resistivity_times_mean_free_path_along_best_axis_1e-16_ohm_m2": 11.3, "resistivity_times_mean_free_path_along_worst_axis_1e-16_ohm_m2": 27.0}, "ground_state": {"method": "r²SCAN", "program": "dft", "energy_above_hull_meV_per_atom": 0, "magnetic_order": "none"}, "notes_on_the_results": {"notes": ["The plasma frequency is 4.22 eV in the ab plane and 2.46 along c, with a root mean square of 3.72. On their own k-mesh, these sums have 0.73 states per eV and atom at the Fermi level.", "The resistivity times λ is 11.3 × 10⁻¹⁶ Ω m² in the ab plane and 27.0 along c, with a harmonic mean of 14.0.", "The remaining notes are on the crystal's structure and ground state.", "Learned potentials relaxed some other structures of this formula and put them higher, and DFT didn't calculate them, so one may still be lower."]}, "run_times": {"this_property": ["r²SCAN single point with band energies (12 atoms, 256 k-points, bands at 36 k-points): 27 s on 4 vCPUs (AMD EPYC).", "r²SCAN single point with band energies, 14 runs (12 atoms, 256 k-points): from 11 s (bands at 84 k-points) to 40 s (bands at 819 k-points) on 16 vCPUs (AMD EPYC), summing to 6.8 min.", "BoltzTraP2, band interpolation and Boltzmann transport, 5 runs (12 atoms, 13 bands): from 5 s (36 irreducible k-points) to 16 s (1,200 irreducible k-points) on 4 vCPUs (AMD EPYC), summing to 39 s.", "BoltzTraP2, band interpolation and Boltzmann transport (12 atoms, 13 bands, 3,276 irreducible k-points): 73 s on 32 vCPUs (AMD EPYC).", "Together these used 2.5 vCPU-hours."]}}